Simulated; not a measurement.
{"formula": "BaCaCu10", "space_group": "Pmmm", "property": "optical response and colour of a metal", "method": {"name": "r²SCAN", "program": "dft", "known_error": "In our tests on 21 metals, its reflectance near 633 nm missed the measured one by 4 percentage points in the median, but by 19 to 28 in copper, TiN and AuAl₂, and in an earlier test by 38 in VN."}, "notes": ["The spectrum is that of independent particles, without local fields or spin–orbit coupling. The free electrons' damping isn't calculated, but taken as 0.1 eV. The transitions between bands are smeared by 0.1 eV, and their lifetimes, which would smooth peaks and dips, are left out.", "A reflectance is a flat surface's at normal incidence, and the colour is that of its mirror reflection in daylight. They and ε are means over polarisations. The film is free-standing and has that mean ε, and the sunlight is AM1.5G. The sphere is far smaller than the wavelength, and a value for a range is a mean over photon energy.", "r²SCAN puts the filled d bands of Cu too high, so any transitions from them begin too low, in a true metal by some tenths of an eV.", "The lowest plasmon is taken as the first energy at which ε₁ rises through zero with an ε₂ under 2, or under 5 if that zero is sharp. The strongest peak of energy loss can lie far higher."], "values": {"unscreened_plasma_energy_of_free_electrons_eV": 4.56, "least_unscreened_plasma_energy_over_polarisations_eV": 3.64, "polarisation_of_plasmon_and_onset": "along a", "lowest_plasmon_eV": 7.4, "interband_onset_eV": null, "reflectance_percent": {"450 nm": 53, "550 nm": 58, "633 nm": 64, "650 nm": 66}, "permittivity_at_633_nm": {"ε1": -8.3, "ε2": 9.8}, "interband_ε2": {"0.5 eV": 115, "0.75 eV": 49, "1 eV": 30, "1.25 eV": 21, "1.5 eV": 14, "2 eV": 9.5, "3 eV": 7.6, "5 eV": 5.1}, "plasmonic_quality_−ε1/ε2_at_633_nm": 0.84, "colour_CIELAB": {"L*": 81, "a*": 1, "b*": 6, "C*": 6}, "sunlight_absorbed_by_an_opaque_piece_percent": 30, "daylight_through_a_10_nm_film_percent": 38, "width_of_hyperbolic_range_eV": 0.0, "absorption_of_a_small_sphere_in_water_um2_per_um3": {"400 to 700 nm": 27, "700 to 1350 nm": 3.9}, "mean_interband_ε2_from_800_to_2500_nm": 38}, "structure": {"cell": {"a": 3.992, "b": 5.211, "c": 9.032}, "sites": [["Ba", "1a", 0, 0, 0], ["Ca", "1g", 0, 0.5, 0.5], ["Cu", "1d", 0.5, 0, 0.5], ["Cu", "1f", 0.5, 0.5, 0], ["Cu", "2q", 0, 0, 0.3428], ["Cu", "2r", 0, 0.5, 0.1792], ["Cu", "4v", 0.5, 0.257, 0.2629]], "relaxed_in": "r²SCAN", "starting_structure": "a calculated one from the Alexandria database"}, "ground_state": {"method": "r²SCAN", "program": "dft", "energy_above_hull_meV_per_atom": 34, "magnetic_order": "none"}, "notes_on_the_results": {"notes": ["The free electrons' plasma energy is 4.56 eV (5.7 along a, 3.6 along b and 4.0 along c). The plasmon is given for light polarised along a, where the crystal conducts best. With the transitions between bands, the lowest plasmon lies at 7.40 eV, where that polarisation's ε₁ rises through zero and ε₂, with the free electrons' part, is 1.8. By axis, the lowest plasmons are: 7.40 eV along a, none under 8 eV along b and none under 8 eV along c.", "For light polarised along a, the ε₂ of the transitions between bands is already over 1 at 0.3 eV, the lowest energy that is looked at, so no onset is given. A clear window, in which it stays under 1 just above the plasmon, is looked for only where the plasmon lies under 5 eV.", "At 633 nm, by axis, ε is −11 + 8.4i along a, −7.0 + 10i along b and −6.6 + 11i along c. Depending on the polarisation, it reflects 73% along a, 61% along b and 59% along c, a contrast of 14 points.", "The absorption of a small sphere of it in water has no strong, clear peak between 0.5 and 5 eV, but rises to 93 μm² per μm³ by 5 eV. The sphere's plasmon needs ε₁ near −3.5 and a small ε₂.", "From 7.41 eV to 8 eV, the highest that is looked at, ε₁ is negative for one polarisation and positive for another. But to count as hyperbolic it has to be larger in size than ε₂ in both, and no such range is 0.05 eV wide. Within that stretch it comes nearest at 7.99 eV, where ε is 0.48 + 1.8i along a, −0.67 + 2.3i along b and −0.47 + 2.3i along c."]}, "run_times": {"this_property": ["r²SCAN single point with independent-particle optics (12 atoms, 336 k-points, 168-point k-mesh for the optics, 174 bands, k·p interpolation between the k-points): 2.8 min on 4 vCPUs (AMD EPYC)."]}}